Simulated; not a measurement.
{"film": "amorphous HfSiO₄", "guest": "Pb", "charge": "+2", "method": "Plane-wave PAW DFT in our DFT code, at Γ, in fixed periodic cells with one added atom of the guest. Many starts were proposed by a learned potential, and r²SCAN found every structure here, with a cutoff of 330 eV, coarse grids and a held total spin. Energies are single points at those structures, with a free spin and the program's search for lower electronic states, in r²SCAN, r²SCAN+rVV10 and PBEsol at 570 eV, and in HSE06 and DD-PBE0 at 510 eV. (The cutoffs are smooth, and the program's warnings quote their upper ends, 10% higher.) Another method may prefer another site, spin or path than r²SCAN's. DD-PBE0 is PBE0 with 1/ε∞ of exact exchange, here 0.33. A full shell with a wide gap was tested for a magnetic state only in r²SCAN. There is no spin–orbit coupling, and no thermal or zero-point term. A cell's highest filled and lowest empty Kohn–Sham levels are given where they lie at the guest, shifted for its images, which can put them outside the gap.", "cells": "The film is modelled by 6 periodic cells, with no surface, which were chosen from 8 for a low energy, a wide gap and few dangling bonds. First the learned potential PET-MAD-S 1.6 quenched them from the melt at a median rate of about 70 K/ps, with springs to keep hot anions from pairing. r²SCAN, in an earlier build of our DFT code, then aged each by keeping whichever of over 100 local disturbances lowered it, and r²SCAN+rVV10 relaxed it to zero stress. This record uses 3 of them.", "check_against_measurements": "This film and charge haven't been checked. In the method's main check, which it missed, singly charged ions' barriers in SiO₂ and As₂Se₃ were about a quarter too low. Six looser comparisons were from 56% too low to 31% too high, and four disputed or doubtful measurements were missed by factors of 2 to 9.", "known_errors": "Cells' barriers scatter by a median 21% of their mean. A missed chain leaves a barrier too high, and a missed site too low. Searched twice as hard from another seed, 11 barriers under 2.8 eV moved by a mean of 7% (37% at worst). Higher ones are usually too high: 11 moved by a mean of 12% (39% at worst), mostly downwards. The RPA, at r²SCAN's structures, differed from 113 full shells' barriers by a mean of 4%, and VASP's r²SCAN from 14 barriers by 1%. In cells four times as large, 9 barriers at charge +1 moved by a mean of 1.4%, and 3 other saddles weren't found again. Real films have rarer and deeper traps, and other defects, than a few small cells do.", "film_alone": {"atoms_in_a_cell": {"Hf": 18, "O": 72, "Si": 18}, "density_g_per_cm3": 5.52, "r²SCAN_permittivity_at_Γ_as_a_median_of_three_cells": {"static": 8.7, "optical": 3.03}, "gap_at_Γ_eV": {"r²SCAN": 4.81, "r²SCAN+rVV10": 4.77, "PBEsol": 4.25, "HSE06": 5.96, "DD-PBE0": 7.52}}, "definitions": "A cell's barrier is the highest top on the lowest chain of hops found that takes the guest from its lowest site to a site at least 10 Å away, and counts from the lowest site. The search, in r²SCAN, pulled the guest from the low sites in many directions, ran elastic bands between some of them, converged the saddles that mattered, and relaxed to both sides of each. The other methods were run only at the first site and r²SCAN's one or two highest tops, so they can miss their own highest. It's that atom's own barrier, with no field and no other defect. The charge is the whole cell's, and the barrier has no correction for its images. The film's strain energy is that of its atoms as they stand, with the guest taken away, over the untouched film. Its lasting change compares the last site with the first, each emptied and relaxed. Two of the film's atoms count as bonded up to 0.33 Å over their covalent radii's sum, unless both are Si, Ge, B or P and they share two or more N, O or C neighbours. A bond is listed as broken or made only if their distance also changes by over 0.5 Å, and a metal's contacts with metals, Si or Ge aren't listed.", "this_charge's_mean_energy_over_the_stablest_at_mid-gap_eV": {"r²SCAN": 0.0, "HSE06": 0.0}, "methods_spread_percent_of_r²SCAN's": 13, "methods_agree_on_the_cells'_order": true, "rates": {"about": "log₁₀ of the rate a second of such a move, from each method's mean barrier, with an assumed prefactor of 10¹³ a second, no field, and the film and the charge unchanged. An error of 0.2 eV is 1.5 powers of ten at 400 °C.", "100 °C": {"r²SCAN": -28.5, "r²SCAN+rVV10": -28.2, "PBEsol": -25.1, "HSE06": -29.5, "DD-PBE0": -30.4, "r²SCAN's_slowest_and_fastest_cells": [-31.6, -23.5]}, "400 °C": {"r²SCAN": -10.0, "r²SCAN+rVV10": -9.8, "PBEsol": -8.1, "HSE06": -10.6, "DD-PBE0": -11.0, "r²SCAN's_slowest_and_fastest_cells": [-11.7, -7.2]}}, "by_cell": {"cell 1": {"search": "15 paths that a learned potential proposed, 385 pulls (4 of them drawing together atoms of the film that had lost a bond) and 4 bands met 66 sites and 37 converged saddles, in 11,435 force calls, of which the last 7,080 gained little or nothing.", "r²SCAN": {"lowest_site": {"film's_bonds_changed": {"broken": {"Hf–O": 2}, "made": {"Hf–O": 2}}, "neighbours_Å": "O 2.31, O 2.43, O 2.56, O 2.58, O 2.70", "guest's_Bader_charge_e": 1.52, "cell's_moment_μB": 0, "film's_strain_energy_eV": 1.51, "atoms_within_3.6_Å_of_the_guest_xyz": "O 2.03 -1.01 -0.48; O 0.48 0.98 2.17; O -0.06 -0.25 -2.55; O 0.39 -2.21 1.27; O -2.53 -0.95 0.20; O 1.13 2.41 -0.86; O -2.29 0.76 -1.77; Si -1.20 0.84 -2.96; Si -0.52 2.31 2.40; O -2.03 2.05 1.87; Si -3.34 -0.19 -1.00; Si 3.26 -0.22 -1.23; Si 1.78 0.40 3.02; Hf 2.40 -2.49 0.90; O 2.67 -0.79 2.26"}, "highest_top": {"distance_from_the_lowest_site_Å": 5.5, "film's_bonds_changed_since_then": {"broken": {"Hf–O": 1}, "made": {"Hf–O": 1}}, "neighbours_Å": "O 2.34, O 2.35, O 2.38, O 2.40, O 2.67", "guest's_Bader_charge_e": 1.43, "cell's_moment_μB": 0, "lowest_empty_level": {"over_the_film's_valence_edge_eV": 3.27, "share_on_the_guest": 0.42}, "film's_strain_energy_eV": 2.42, "atoms_within_3.6_Å_of_the_guest_xyz": "O -0.91 1.82 -1.17; O 0.31 -0.07 2.33; O 0.05 -2.18 -0.94; O 1.53 -0.28 -1.83; O -0.01 2.31 1.35; Si 0.60 -1.54 -2.33; O -0.37 -2.39 1.66; Si -0.90 -1.18 2.62; Si 0.75 1.49 2.54; Si -0.48 3.01 -0.09; O -2.29 -0.62 2.02; O -0.76 -0.79 -2.92; Si -0.60 -3.14 0.22; O 2.77 1.83 -0.28; Hf -1.97 0.91 -2.65; O 2.35 1.47 2.29"}, "hops": [{"top_eV": 1.58, "neighbours_at_the_top_Å": "O 2.22, O 2.54, O 2.57, O 2.61, O 2.65, O 2.68", "next_site_eV": 1.38, "neighbours_there_Å": "O 2.24, O 2.48, O 2.58, O 2.60, O 2.61", "guest_moves_Å": 2.7, "film's_largest_move_Å": 0.9, "lesser_sites_passed": 1}, {"top_eV": 1.84, "neighbours_at_the_top_Å": "O 2.33, O 2.47, O 2.49, O 2.54", "next_site_eV": 0.81, "neighbours_there_Å": "O 2.36, O 2.38, O 2.41, O 2.62, O 2.71", "guest_moves_Å": 3.7, "film's_largest_move_Å": 0.9, "lesser_sites_passed": 1}, {"top_eV": 3.22, "neighbours_at_the_top_Å": "O 2.34, O 2.35, O 2.38, O 2.40, O 2.67", "next_site_eV": 0.75, "neighbours_there_Å": "O 2.44, O 2.48, O 2.51, O 2.56, O 2.64, O 2.65", "guest_moves_Å": 5.3, "film's_largest_move_Å": 1.0, "lesser_sites_passed": 2}, {"top_eV": 1.73, "neighbours_at_the_top_Å": "O 2.43, O 2.48, O 2.60", "next_site_eV": 0.42, "neighbours_there_Å": "O 2.51, O 2.54, O 2.56, O 2.63", "guest_moves_Å": 4.0, "film's_largest_move_Å": 0.3}], "film's_bonds_changed_at_the_end": {"broken": {"Hf–O": 3}, "made": {"Hf–O": 3}}, "lasting_change_in_the_film_eV": 0.04}}, "cell 2": {"search": "5 paths that a learned potential proposed, 414 pulls and 10 bands met 69 sites and 25 converged saddles, in 10,185 force calls, of which the last 3,707 gained little or nothing.", "r²SCAN": {"lowest_site": {"film's_bonds_changed": {"broken": {"Hf–O": 1}}, "neighbours_Å": "O 2.39, O 2.46, O 2.47, O 2.60", "guest's_Bader_charge_e": 1.51, "cell's_moment_μB": 0, "film's_strain_energy_eV": 1.71, "atoms_within_3.6_Å_of_the_guest_xyz": "O -1.60 -1.44 -1.05; O -0.46 -1.95 1.42; O 1.08 -2.03 -0.92; O -1.99 1.27 -1.10; O -1.60 1.09 1.99; O 2.42 1.33 0.77; O 0.96 2.69 -0.74; O 1.46 -0.29 2.57; Hf -0.54 -3.14 -0.16; Si 2.00 1.17 2.33; Si 2.53 2.39 -0.46; Hf -3.11 -0.40 -1.59"}, "highest_top": {"distance_from_the_lowest_site_Å": 9.5, "film's_bonds_changed_since_then": {"broken": {"Hf–O": 1, "Si–O": 1}, "made": {"Hf–O": 1, "Si–O": 1}}, "neighbours_Å": "O 2.30, O 2.32, O 2.59, O 2.67, O 2.69", "guest's_Bader_charge_e": 1.41, "cell's_moment_μB": 0, "film's_strain_energy_eV": 2.87, "atoms_within_3.6_Å_of_the_guest_xyz": "O 0.90 0.93 1.90; O -0.37 2.26 -0.38; O -0.54 -2.36 -0.92; O 2.22 -1.40 0.47; O -1.68 0.71 1.97; O -2.56 -0.65 -0.85; Hf -0.41 2.38 1.84; O 0.43 -2.06 2.24; Hf 0.83 -2.95 0.41; O -0.64 1.14 -2.86; Si -1.94 -1.92 -1.63; Si -1.00 2.39 -1.91; Hf 2.05 -0.65 2.87"}, "hops": [{"top_eV": 1.04, "neighbours_at_the_top_Å": "O 2.24, O 2.36, O 2.56, O 2.60", "next_site_eV": 0.31, "neighbours_there_Å": "O 2.34, O 2.43, O 2.66, O 2.67", "guest_moves_Å": 4.0, "film's_largest_move_Å": 0.5, "lesser_sites_passed": 3}, {"top_eV": 1.3, "neighbours_at_the_top_Å": "O 2.30, O 2.46, O 2.66", "next_site_eV": 0.25, "neighbours_there_Å": "O 2.29, O 2.43, O 2.66", "guest_moves_Å": 0.1, "film's_largest_move_Å": 1.3, "lesser_sites_passed": 1}, {"top_eV": 0.66, "neighbours_at_the_top_Å": "O 2.31, O 2.39, O 2.52, O 2.54", "next_site_eV": 0.28, "neighbours_there_Å": "O 2.39, O 2.42, O 2.47, O 2.56, O 2.60, O 2.64", "guest_moves_Å": 2.0, "film's_largest_move_Å": 0.3}, {"top_eV": 1.55, "top_is": "the highest point of a pull or a band, as no saddle converged", "neighbours_at_the_top_Å": "O 2.38, O 2.43", "next_site_eV": 1.36, "neighbours_there_Å": "O 2.43, O 2.58, O 2.60", "guest_moves_Å": 2.4, "film's_largest_move_Å": 1.0}, {"top_eV": 2.7, "neighbours_at_the_top_Å": "O 2.30, O 2.32, O 2.59, O 2.67, O 2.69", "next_site_eV": 1.85, "neighbours_there_Å": "O 2.40, O 2.45, O 2.54, O 2.64, O 2.64", "guest_moves_Å": 6.6, "film's_largest_move_Å": 0.7, "lesser_sites_passed": 2}], "film's_bonds_changed_at_the_end": {"broken": {"Hf–O": 1, "Si–O": 1}, "made": {"Hf–O": 1, "Si–O": 1}}, "lasting_change_in_the_film_eV": 0.31}}, "cell 3": {"search": "6 paths that a learned potential proposed, 268 pulls and 6 bands met 38 sites and 20 converged saddles, in 8,027 force calls, of which the last 4,687 gained little or nothing.", "r²SCAN": {"lowest_site": {"film's_bonds_changed": "none", "neighbours_Å": "O 2.42, O 2.44, O 2.48, O 2.59, O 2.71", "guest's_Bader_charge_e": 1.49, "cell's_moment_μB": 0, "film's_strain_energy_eV": 1.74, "atoms_within_3.6_Å_of_the_guest_xyz": "O -1.83 -1.36 -0.82; O 0.68 -1.20 -2.01; O 1.16 2.19 0.10; O -0.43 1.42 -2.12; O 0.23 -2.14 1.65; O -2.93 0.75 0.30; O 2.91 0.38 0.82; O -1.08 0.40 2.98; O 2.40 -2.10 0.29; Si -3.25 -0.65 -0.46; Si 2.72 1.97 0.47; Hf 0.04 3.23 -1.20; Hf -0.87 -2.47 -2.27"}, "highest_top": {"distance_from_the_lowest_site_Å": 2.3, "film's_bonds_changed_since_then": {"broken": {"Hf–O": 1}, "made": {"Hf–O": 1}}, "neighbours_Å": "O 2.29, O 2.38, O 2.44, O 2.49", "guest's_Bader_charge_e": 1.38, "cell's_moment_μB": 0, "highest_filled_level": {"over_the_film's_valence_edge_eV": -0.74, "share_on_the_guest": 0.13}, "lowest_empty_level": {"over_the_film's_valence_edge_eV": 3.51, "share_on_the_guest": 0.35}, "film's_strain_energy_eV": 3.78, "atoms_within_3.6_Å_of_the_guest_xyz": "O -1.37 1.10 -1.46; O 1.25 0.77 -1.88; O 0.39 -1.75 -1.66; O 1.33 -0.04 2.11; O 1.79 -2.12 0.54; Hf -0.26 -0.11 -2.94; Si 2.50 -0.91 1.39; O 3.14 0.00 0.24; Hf -0.24 0.76 3.06; O -1.77 -0.38 2.65; Si 1.51 -2.77 -0.95; Si -2.74 1.67 -0.80; O -3.36 0.50 0.15"}, "hops": [{"neighbours_at_the_top_Å": "O 2.29, O 2.38, O 2.44, O 2.49", "next_site_eV": 0.34, "neighbours_there_Å": "O 2.29, O 2.34, O 2.53", "guest_moves_Å": 4.3, "film's_largest_move_Å": 0.5}, {"top_eV": 2.11, "neighbours_at_the_top_Å": "O 2.29, O 2.38, O 2.48, O 2.57", "next_site_eV": 0.16, "neighbours_there_Å": "O 2.27, O 2.41, O 2.51", "guest_moves_Å": 5.3, "film's_largest_move_Å": 0.5}, {"top_eV": 0.75, "neighbours_at_the_top_Å": "O 2.23, O 2.33, O 2.51", "next_site_eV": 0.29, "neighbours_there_Å": "O 2.31, O 2.32, O 2.68", "guest_moves_Å": 2.2, "film's_largest_move_Å": 0.5}], "film's_bonds_changed_at_the_end": {"broken": {"Hf–O": 1}}, "lasting_change_in_the_film_eV": 0.0}}}, "doubts": ["Some of these results are doubtful; see the notes after them."], "notes_on_the_results": {"doubts": ["In cell 2 the guest leaves the film damaged, so a lower way probably exists, which may be a collective one.", "In cell 3 a clearly lower chain also goes 10 Å, but was followed only as far as a shallow site, so the barrier may be too high."]}, "run_times": ["further relaxations at one charge, in r²SCAN at the searches' cutoff, in our DFT code, 3 runs (109 atoms): 63 to 90 s each on one H100.", "a stretch of the search for hops, in r²SCAN at the searches' cutoff, in our DFT code, 6 runs (109 atoms): 389 to 862 s each on one H100.", "searches for saddles and their ends with a learned potential, and not DFT, 6 runs (109 atoms): 272 to 459 s each on one shared H100.", "saddles from proposed paths, in r²SCAN at the searches' cutoff, in our DFT code, 3 runs (109 atoms): 47 to 149 s each on one H100.", "single points in r²SCAN, with the search for lower states, in our DFT code, 10 runs (108 to 109 atoms): 191 to 861 s each on 8 vCPUs (AMD EPYC 9755).", "single points in r²SCAN, then r²SCAN+rVV10, then PBEsol, with the search for lower states, in our DFT code, 6 runs (109 atoms): 196 to 336 s each on 8 vCPUs (AMD EPYC 9755).", "single points in HSE06, then DD-PBE0, with the search for lower states, in our DFT code, 6 runs (109 atoms): 17 to 26 s each on one H100.", "relaxations of the film with the guest taken out, in r²SCAN at the searches' cutoff, in our DFT code, 3 runs (108 atoms): 304 to 562 s each on 4 vCPUs (AMD EPYC 9755).", "bands that could complete a lower chain, in r²SCAN at the searches' cutoff, in our DFT code (109 atoms): 15 s on one H100."]}